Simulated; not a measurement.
{"formula": "Y2Ni3PtP4", "space_group": "P-4m2", "property": "Bader charges", "method": {"name": "r²SCAN, with Bader's analysis of the density", "program": "our DFT code", "known_error": "In our tests on over 100 crystals, our DFT code's and VASP's mean charges of an element differed by 0.01 e in the median, and by about 0.3 e at most, in perchlorates, where our DFT code's match a calculation with all the electrons."}, "notes": ["Sites are numbered by element in the order of the structure's list, and are given only where an element's atoms differ by 0.05 e or more.", "A Bader charge is not an oxidation state: in a salt it's usually smaller, and in an alloy it also counts how the atoms share the space.", "Our own script averages the atoms' charges, and gives any maximum of the density on a bond between two like atoms of a non-metal or metalloid to those atoms.", "Electrons between the atoms, as in an electride, count as an atom's unless the density has a maximum there.", "The values leave out spin–orbit coupling."], "structure": {"cell": {"a": 4.045, "c": 9.093}, "sites": [["Y", "2g", 0, 0.5, 0.26], ["Ni", "1a", 0, 0, 0], ["Ni", "2g", 0, 0.5, 0.6121], ["Pt", "1b", 0.5, 0.5, 0], ["P", "1c", 0.5, 0.5, 0.5], ["P", "1d", 0, 0, 0.5], ["P", "2g", 0, 0.5, 0.8585]], "relaxed_in": "r²SCAN", "starting_structure": "a calculated one from the Alexandria database"}, "values": {"mean_charges_e": {"Y": 1.79, "Ni": -0.08, "Pt": -0.77, "P": -0.64}, "charges_of_unlike_sites_e": {"Ni1": 0.05, "Ni2": -0.15}, "mean_basin_volumes_Å3": {"Y": 14.1, "Ni": 11.9, "Pt": 19.1, "P": 16.4}}, "ground_state": {"method": "r²SCAN", "program": "our DFT code", "energy_above_hull_meV_per_atom": 93, "magnetic_order": "none"}, "run_times": {"this_property": ["Our DFT code, r²SCAN single point with Bader charges (10 atoms, 576 k-points): 32 s on 4 vCPUs (AMD EPYC)."]}}